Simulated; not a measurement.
{"fragment": "Ta(CH3)4Cl", "formula": "TaC4H12Cl", "face": "Al₃Ta(110)", "about": "Part of a network of reactions for the thermal atomic layer deposition of Al3Ta on itself. The slab was cut from the crystal at rev-vdW-DF2's lattice (a = 3.846, c = 8.550 Å), and is 8.1 Å thick, with its lowest 57% of atoms held and Al outermost. In rev-vdW-DF2 it had the lowest surface energy of 23 endings of 9 low-index faces that aren't polar, each in its smallest cell, at chemical potentials midway between those of the film's equilibria with its two neighbouring solids. In rev-vdW-DF2's tests of this slab with Cl, CO and an adatom, a finer k-mesh than the energies' moved an energy of adsorption by up to 0.01 eV (0.7%), a wider cell (where the site was the same) by 0.01 eV (0.6%), and more held layers by 0.04 eV (2.3%), where the percentages are of those energies' mean size.", "method": "Plane-wave PAW DFT. rev-vdW-DF2 made the structures and vibrations, from starts that learned potentials proposed, and r²SCAN+rVV10, optB88-vdW and RPBE are single points on those structures. optB88-vdW is close kin to rev-vdW-DF2, so their agreement shows little, and RPBE has no dispersion, so it binds large fragments too weakly. A star marks what is adsorbed. Each fragment is alone in its cell on a clean face, where a film that grows is crowded and rough. Energies are electronic, with no zero-point energy unless they say so. The slab is Al66Ta18, with its lowest 48 atoms held, in a cell of 1.40 nm² by 25 Å, with a dipole correction. Its k-mesh is 2×2 shifted for structures and 3×3 for energies, which are extrapolated from a Gaussian smearing of 0.2 eV. Each energy had a search for lower electronic states. rev-vdW-DF2's also tested for a magnet, and the other methods have spin only where it found one. Free molecules and solids were relaxed in rev-vdW-DF2 too, in cells and meshes of their own, and each method has one cutoff for them and the slab. Atoms count as bonded within 1.22 times the sum of their covalent radii plus 0.1 Å, and hollows of different stacking aren't told apart. Wavenumbers are with the slab held still, so by the reduced mass the stretch of a bond to one of its atoms is too low, by up to about half where that atom is much the lighter.", "search": "The learned potential PET-MAD relaxed 112 starts, which were made by docking it at random sites. It then tried 96 changes to the lowest. Another learned potential relaxed 144 more starts. DFT relaxed 5 of the proposed structures.", "known_errors": ["Against 9 binding energies of H, O and small molecules on Ru, Rh and Ir, derived from measurements, the mean absolute error was 0.33 eV (29% of the mean size) in rev-vdW-DF2, 0.49 (43%) in r²SCAN+rVV10, 0.33 (29%) in optB88-vdW and 0.29 (25%) in RPBE. In rev-vdW-DF2, all of them were too strong. RPBE's error is mostly that of NH₃ and two alkanes, which it binds too weakly or not at all. In rev-vdW-DF2, 7 differences between them of over 0.2 eV (0.61 on average) were 25% off, and 100% had the right sign. So rev-vdW-DF2 missed our pass mark (0.2 eV and 25%, with differences under 50% off and 85% right in sign). Trends between faces are barely tested. No measured case had a halogen, a precursor or a large ligand, or was on Mo or a compound.", "In all 26 whole reactions that were checked against tabulated enthalpies (of metal halides, carbonyls and RuO₄), all four methods put the way from the gaseous precursor to the film too far uphill, by a mean 1.6 to 1.9 eV a molecule (47% to 57% of the mean size). Their spread doesn't show this error, and how it's shared among the steps is unknown.", "A random 75 early fragments were searched again, about three times as hard and from another seed. In rev-vdW-DF2 that found a state over 0.1 eV lower (3% of a mean formation energy) in 6 of them, by at most 0.8 eV. The larger ones among them had had about 50 to 65 starts on PET-MAD, where later ones have 112."], "first_starts_that_became_something_else_on_PET-MAD": {"Ta(CH3)4* + Cl*": 23, "Ta(CH3)3Cl* + CH3*": 8, "Ta(CH3)2Cl* + 2 CH3*": 1}, "formation_energy_eV": {"reaction": "Ta(solid) + 4 CH4(g) + HCl(g) → Ta(CH3)4Cl* + 2.5 H2(g)", "rev-vdW-DF2": 1.28, "r²SCAN+rVV10": 1.23, "optB88-vdW": 1.12, "RPBE": 3.29, "range": "2.17 eV, 125% of their mean size (0.16 eV without RPBE)", "signs": "agree"}, "in_rev-vdW-DF2": {"bonded": "Ta to 4 Al and 1 Ta; C to 1 Al (×3); Cl to 1 Al", "bonds_to_the_slab_Å": {"Ta1–Ta(s)": [2.74], "Ta1–Al(s)": [2.82, 2.9, 2.98, 3.23], "C2–Al(s)": [2.12], "C10–Al(s)": [2.24], "C14–Al(s)": [2.14], "Cl18–Al(s)": [2.38]}, "own_bonds_Å": {"Ta1–C2": 2.58, "Ta1–C6": 2.27, "Ta1–C10": 2.4, "Ta1–C14": 2.5, "Ta1–Cl18": 2.6}, "bader_charge_e": -1.97, "bader_charges_e": {"Ta1": 1.18, "C2": -0.68, "C6": -0.38, "C10": -0.65, "C14": -0.66, "Cl18": -0.75}, "work_function_eV": {"clean": 4.01, "with_it": 3.72}, "d_band_centre_of_the_bonded_atoms_when_clean_eV": 0.47, "largest_move_of_a_slab_atom_Å": 0.16, "poses_and_their_eV_above_it_on_the_structures_mesh": [["Ta to 4 Al and 1 Ta; C to 1 Al (×3); Cl to 1 Al", 0.0], ["Ta to 4 Al and 1 Ta; C to 1 Al (×4)", 0.18], ["Ta to 5 Al; C to 1 Al (×3); H to 1 Al; Cl to 1 Al", 0.35], ["Ta to 4 Al and 1 Ta; C to 1 Al (×2); Cl to 1 Al", 0.41], ["Ta to 4 Al and 1 Ta; C to 1 Al (×3); Cl to 1 Al", 0.47]], "structure_Å": "Ta1 0.00 0.00 1.57; C2 0.82 -2.35 2.26; H3 1.87 -2.63 2.44; H4 0.53 -1.77 3.15; H5 0.19 -3.25 2.29; C6 2.13 0.03 2.36; H7 2.73 0.94 2.21; H8 2.77 -0.80 2.05; H9 1.99 -0.06 3.46; C10 -1.84 1.37 2.27; H11 -1.91 2.47 2.42; H12 -1.42 1.03 3.25; H13 -2.85 0.95 2.23; C14 0.72 2.32 2.18; H15 1.75 2.69 2.28; H16 0.04 3.19 2.14; H17 0.53 1.81 3.14; Cl18 -1.95 -1.55 2.31; Ta(s) -0.28 -0.10 -1.15; Al(s) 1.07 -2.29 0.15; Al(s) -1.72 1.95 0.11; Al(s) -1.75 -2.24 0.04; Al(s) 1.11 2.12 0.08"}, "run_times": ["a search for a fragment's poses with the learned potential PET-MAD (102 atoms): 1,312 s on 16 vCPUs (AMD EPYC).", "relaxations with a learned potential, and not DFT (102 atoms): 22 s on one shared H100.", "rev-vdW-DF2 relaxation of a slab, 6 runs (84 to 102 atoms): 35 to 611 s each on 16 vCPUs (AMD EPYC, Intel Xeon).", "rev-vdW-DF2 single point on a slab, with a search for lower electronic states, 3 runs (84 to 102 atoms): 18 to 718 s each on 16 vCPUs (AMD EPYC, Intel Xeon).", "r²SCAN+rVV10 single point on a slab, with a search for lower electronic states, 2 runs (84 to 102 atoms): 126 to 440 s each on 16 vCPUs (AMD EPYC, Intel Xeon).", "optB88-vdW single point on a slab, with a search for lower electronic states, 2 runs (84 to 102 atoms): 29 to 271 s each on 16 vCPUs (AMD EPYC, Intel Xeon).", "RPBE single point on a slab, with a search for lower electronic states, 2 runs (84 to 102 atoms): 28 to 76 s each on 16 vCPUs (AMD EPYC, Intel Xeon).", "rev-vdW-DF2 force constants of an adsorbate by finite differences in the DFT code, 3 runs (102 atoms): 512 to 1,578 s each on 16 vCPUs (AMD EPYC, Intel Xeon)."]}